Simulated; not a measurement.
{"formula": "VSe2", "space_group": "P-3m1", "property": "the elastic constants, and the bulk, shear and Young's moduli, in a hybrid", "method": {"name": "small strains in a hybrid, starting from the crystal as relaxed in PBE0", "program": "dft", "run_in": "PBE0", "as_run": ["The DFT code strained the relaxed crystal in PBE0. Its stresses aren't corrected for its coarse k-mesh, since r²SCAN may not hold this insulator's state."], "by_quantity": ["bulk modulus: PBE0, Hill's mean"], "in_general": "The crystal is strained slightly along each independent direction, in the hybrid that relaxed it and its own magnetic order. Each cell's atoms are relaxed on a coarse k-mesh, and r²SCAN's change of stress on a fine one corrects for that, except in a magnetic or correlated insulator, or where a strain nearly closes r²SCAN's gap. The moduli are Hill's means at 0 K. The DFT code relaxes the crystal and each strained cell's atoms, and gives the stresses. Our own scripts combine them and fit the constants."}, "notes": ["The DFT code strained the relaxed crystal in PBE0. Its stresses aren't corrected for its coarse k-mesh, since r²SCAN may not hold this insulator's state."], "caution": "Some of these results are doubtful; see the notes after them.", "values": {"bulk_modulus_in_GPa": 15, "shear_modulus_in_GPa": 13, "Young's_modulus_in_GPa": 30}, "structure": {"cell": {"a": 3.433, "c": 6.998}, "sites": [["V", "1a", 0, 0, 0], ["Se", "2d", "1/3", "2/3", 0.2153]], "relaxed_in": "PBE0", "starting_structure": "a calculated one from the Materials Project"}, "notes_on_the_results": {"notes": ["Elastic constants in GPa (atoms relaxed under strains of about 1%, x along a and y in the plane of a and b): C₁₁ = 105, C₁₂ = 18.0, C₁₃ = 1.0, C₃₃ = 2.5, C₄₄ = 1.9, C₁₄ = −0.4.", "A polycrystal, by Hill's mean: bulk modulus 15.3 GPa, shear modulus 12.7 GPa, Young's modulus 29.9 GPa, Poisson's ratio 0.17. The crystal is so anisotropic that the mean is only a rough guide, since Reuss's and Voigt's bounds put the bulk modulus between 2.5 and 28.1 GPa and the shear modulus between 3.0 and 22.4 GPa."]}, "run_times": {"this_calculation": ["PBE0 relaxation in a fixed cell for the elastic constants, 5 runs (3 atoms, 405 k-points, spin-polarised): from 32 s (1 step) to 89 s (3 steps) on 16 vCPUs, summing to 4.2 min."]}}